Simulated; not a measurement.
{"formula": "CuPtSe3", "space_group": "C2/m", "property": "band gap", "method": {"name": "HSE06, without phonons or spin–orbit coupling", "program": "dft", "known_error": "In our tests HSE06 closed several narrow gaps, of up to 0.3 eV, and an optical one of 0.75 eV. A zero can also be false where the real crystal has a lower symmetry."}, "notes": ["The calculation keeps the crystal's symmetry, so it could miss a gap that needs orbitals or charges to order, or atoms to pair."], "values": {"band_gap_eV": 0.0, "band_gap_with_spin_orbit_eV": null}, "structure": {"cell": {"a": 6.398, "b": 11.315, "c": 6.044, "beta": 112.09}, "sites": [["Cu", "4i", 0.1337, 0, 0.3202], ["Pt", "4g", 0, 0.3341, 0], ["Se", "4i", 0.2628, 0, 0.7557], ["Se", "8j", 0.2307, 0.3162, 0.7454]], "relaxed_in": "r²SCAN", "starting_structure": "a calculated one from the Alexandria database"}, "ground_state": {"method": "r²SCAN", "program": "dft", "energy_above_hull_meV_per_atom": 69, "band_gap_eV": 0.0, "band_gap_with_spin_orbit_eV": 0.0, "magnetic_order": "none"}, "notes_on_the_results": {"notes": ["HSE06 with spin–orbit coupling wasn't run, since so plain a metal would have no gap with it either."]}, "run_times": {"this_property": ["HSE06 single point with band energies (10 atoms, 80 k-points, bands at 11 k-points): 69 s on 16 vCPUs (Intel Xeon).", "HSE06 single point (10 atoms, 80 k-points): 53 s on 16 vCPUs (Intel Xeon).", "Together these used 33 vCPU-minutes."]}}